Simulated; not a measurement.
{"material": "amorphous Hf₀.₈B₀.₂O₁.₁₆N₀.₅ on GaN", "family": "amorphous insulators on GaN and silicon carbide", "design": {"channel": "GaN", "host": "Hf", "guest": "B", "share": 0.2, "nitrogen": 0.3}, "what": "one periodic stack of amorphous Hf₀.₈B₀.₂O₁.₁₆N₀.₅ and GaN(0001), with two interfaces", "formula": "Ga120Hf36B9H18N145O57", "method": "Quenched from the melt with the learned potential PET-MAD, and partly relaxed in r²SCAN with the channel's inner planes held. The barriers use this stack's line-up, HSE06 edges for the channel, and dielectric-dependent PBE0 edges for the vibrating glass. The channel is two mirrored halves, whose backs are capped with hydrogen and face each other across a gap.", "check_against_measurements": {"summary": "Barriers for holes were compared with 18 photoemission values from three groups, mostly of simple oxides on GaN. A change of insulator within one group's values was 0.63 eV off, against 1.03 eV for predicting no change, but among the metal oxides alone it was hardly better than predicting no change. Barriers for electrons failed the same check (1.6 eV off, no better than no change), and oxynitrides, the interface's own dipole and the other properties are unchecked.", "properties": {"barrier for holes": {"bar": "missed, with an error in a change of 0.63 eV, where 0.5 was allowed and predicting no change gives 1.03", "least_change_taken_as_resolved": "0.65 eV"}}, "failed": {"barrier for electrons": "an error in a change of 1.63 eV, against a bar of 0.50 and 1.60 for predicting no change"}}, "known_limit": "Against 12 measured cases on GaN and SiC, ten of this method's conduction edges were within about 0.8 eV, as often high as low. MgO's was about 3 eV too low, and that of an oxide of Al and Ti 1.5 eV too high. So a change in the barrier for electrons between insulators was no better than predicting none.", "caveats": ["By our own rule, a cell is partly crystallised if its cations' strongest Bragg peak is over half a perfect crystal's. Glassy ones have 0.15 to 0.4 of it, and some lie between.", "The hybrid's gaps of these glasses can miss those of real films by about 2 eV either way. Silica's is 9.9 eV against a measured 8.9 (Afanas'ev and Stesmans, 2000), and MgO's barriers on GaN are 2.3 eV for holes and 0.1 for electrons, against a measured 1.2 and 2.8 (Supardan and colleagues, 2019)."], "against_photoemission": "This very pair wasn't compared. In the check's HfO₂ on GaN, the barrier for holes is 0.31 eV above the median of 2 series of measurements (whose values span 1.3 eV). Nitrogen moves the valence edge, and this design may miss by another amount.", "quench_ps": 13.8, "partly_crystallised": false, "strongest_bragg_peak_of_the_cations": 0.264, "barriers_ev": {"electrons": 1.116, "holes": 0.298}, "r2scan_gap_at_one_k_point_ev": 2.063, "largest_force_left_ev_angstrom": 0.072, "structure_from_learned_potential": {"lattice_angstrom": [[9.567, 5.524, 0.0], [-9.567, 5.524, 0.0], [0.0, 0.0, 45.739]], "sites_fractional": [["Ga", 0.9932, 0.4805, 0.6158], ["Ga", 0.1644, 0.8271, 0.6109], ["Ga", 0.0041, 0.9999, 0.6136], ["Ga", 0.1669, 0.3293, 0.6118], ["Ga", 0.329, 0.6608, 0.6127], ["Ga", 0.3332, 0.166, 0.6156], ["Ga", 0.5031, 0.495, 0.6105], ["Ga", 0.6642, 0.8266, 0.6133], ["Ga", 0.4992, 0.9963, 0.614], ["Ga", 0.6647, 0.329, 0.6147], ["Ga", 0.8315, 0.6645, 0.6152], ["Ga", 0.8271, 0.1558, 0.6105], ["N", 0.158, 0.6538, 0.6], ["N", 0.3312, 0.9977, 0.5996], ["N", 0.1687, 0.1642, 0.5993], ["N", 0.3342, 0.4965, 0.5996], ["N", 0.4966, 0.8278, 0.5991], ["N", 0.4992, 0.3254, 0.5989], ["N", 0.6674, 0.6637, 0.5983], ["N", 0.8338, 0.9922, 0.5988], ["N", 0.6632, 0.1633, 0.5989], ["N", 0.8341, 0.4961, 0.6014], ["N", 0.9974, 0.8298, 0.6], ["N", 0.9971, 0.3235, 0.5985], ["Ga", 0.1651, 0.6642, 0.5568], ["Ga", 0.3339, 0.0008, 0.557], ["Ga", 0.1673, 0.1659, 0.5567], ["Ga", 0.3338, 0.5, 0.5564], ["Ga", 0.4999, 0.8332, 0.5567], ["Ga", 0.4998, 0.3312, 0.5565], ["Ga", 0.6674, 0.667, 0.5563], ["Ga", 0.8336, 0.9985, 0.5564], ["Ga", 0.6654, 0.1664, 0.5565], ["Ga", 0.8336, 0.4996, 0.5578], ["Ga", 0.9988, 0.8328, 0.5569], ["Ga", 0.9997, 0.3328, 0.5562], ["N", 0.0, 0.5, 0.5427], ["N", 0.1667, 0.8333, 0.5427], ["N", 0.0, 0.0, 0.5427], ["N", 0.1667, 0.3333, 0.5427], ["N", 0.3333, 0.6667, 0.5427], ["N", 0.3333, 0.1667, 0.5427], ["N", 0.5, 0.5, 0.5427], ["N", 0.6667, 0.8333, 0.5427], ["N", 0.5, 0.0, 0.5427], ["N", 0.6667, 0.3333, 0.5427], ["N", 0.8333, 0.6667, 0.5427], ["N", 0.8333, 0.1667, 0.5427], ["Ga", 0.0, 0.5, 0.4999], ["Ga", 0.1667, 0.8333, 0.4999], ["Ga", 0.0, 0.0, 0.4999], ["Ga", 0.1667, 0.3333, 0.4999], ["Ga", 0.3333, 0.6667, 0.4999], ["Ga", 0.3333, 0.1667, 0.4999], ["Ga", 0.5, 0.5, 0.4999], ["Ga", 0.6667, 0.8333, 0.4999], ["Ga", 0.5, 0.0, 0.4999], ["Ga", 0.6667, 0.3333, 0.4999], ["Ga", 0.8333, 0.6667, 0.4999], ["Ga", 0.8333, 0.1667, 0.4999], ["N", 0.1667, 0.6667, 0.4859], ["N", 0.3333, 1.0, 0.4859], ["N", 0.1667, 0.1667, 0.4859], ["N", 0.3333, 0.5, 0.4859], ["N", 0.5, 0.8333, 0.4859], ["N", 0.5, 0.3333, 0.4859], ["N", 0.6667, 0.6667, 0.4859], ["N", 0.8333, 1.0, 0.4859], ["N", 0.6667, 0.1667, 0.4859], ["N", 0.8333, 0.5, 0.4859], ["N", 0.0, 0.8333, 0.4859], ["N", 1.0, 0.3333, 0.4859], ["Ga", 0.1667, 0.6667, 0.4431], ["Ga", 0.3333, 1.0, 0.4431], ["Ga", 0.1667, 0.1667, 0.4431], ["Ga", 0.3333, 0.5, 0.4431], ["Ga", 0.5, 0.8333, 0.4431], ["Ga", 0.5, 0.3333, 0.4431], ["Ga", 0.6667, 0.6667, 0.4431], ["Ga", 0.8333, 1.0, 0.4431], ["Ga", 0.6667, 0.1667, 0.4431], ["Ga", 0.8333, 0.5, 0.4431], ["Ga", 0.0, 0.8333, 0.4431], ["Ga", 1.0, 0.3333, 0.4431], ["N", 0.0, 0.5, 0.4291], ["N", 0.1667, 0.8333, 0.4291], ["N", 0.0, 0.0, 0.4291], ["N", 0.1667, 0.3333, 0.4291], ["N", 0.3333, 0.6667, 0.4291], ["N", 0.3333, 0.1667, 0.4291], ["N", 0.5, 0.5, 0.4291], ["N", 0.6667, 0.8333, 0.4291], ["N", 0.5, 0.0, 0.4291], ["N", 0.6667, 0.3333, 0.4291], ["N", 0.8333, 0.6667, 0.4291], ["N", 0.8333, 0.1667, 0.4291], ["Ga", 0.0, 0.5, 0.3863], ["Ga", 0.1667, 0.8333, 0.3863], ["Ga", 0.0, 0.0, 0.3863], ["Ga", 0.1667, 0.3333, 0.3863], ["Ga", 0.3333, 0.6667, 0.3863], ["Ga", 0.3333, 0.1667, 0.3863], ["Ga", 0.5, 0.5, 0.3863], ["Ga", 0.6667, 0.8333, 0.3863], ["Ga", 0.5, 0.0, 0.3863], ["Ga", 0.6667, 0.3333, 0.3863], ["Ga", 0.8333, 0.6667, 0.3863], ["Ga", 0.8333, 0.1667, 0.3863], ["N", 0.1667, 0.6667, 0.3723], ["N", 0.3333, 1.0, 0.3723], ["N", 0.1667, 0.1667, 0.3723], ["N", 0.3333, 0.5, 0.3723], ["N", 0.5, 0.8333, 0.3723], ["N", 0.5, 0.3333, 0.3723], ["N", 0.6667, 0.6667, 0.3723], ["N", 0.8333, 1.0, 0.3723], ["N", 0.6667, 0.1667, 0.3723], ["N", 0.8333, 0.5, 0.3723], ["N", 0.0, 0.8333, 0.3723], ["N", 1.0, 0.3333, 0.3723], ["H", 0.3333, 1.0, 0.35], ["H", 0.1667, 0.1667, 0.35], ["H", 0.3333, 0.5, 0.35], ["H", 0.5, 0.8333, 0.35], ["H", 0.6667, 0.6667, 0.35], ["H", 0.6667, 0.1667, 0.35], ["H", 0.8333, 0.5, 0.35], ["H", 0.0, 0.8333, 0.35], ["H", 1.0, 0.3333, 0.35], ["Ga", 0.0027, 0.4947, 0.0023], ["Ga", 0.1655, 0.8352, 0.0007], ["Ga", 0.0016, 0.001, 0.9984], ["Ga", 0.1697, 0.3303, 0.0007], ["Ga", 0.333, 0.6646, 0.0015], ["Ga", 0.3352, 0.1698, 0.0026], ["Ga", 0.5029, 0.5014, 0.0001], ["Ga", 0.6653, 0.8309, 0.0012], ["Ga", 0.4986, 0.9991, 0.0003], ["Ga", 0.667, 0.3334, 0.9968], ["Ga", 0.8352, 0.669, 0.9998], ["Ga", 0.8346, 0.1656, 0.0002], ["N", 0.167, 0.6675, 0.0143], ["N", 0.3346, 0.0011, 0.0142], ["N", 0.166, 0.1649, 0.0147], ["N", 0.335, 0.4998, 0.0145], ["N", 0.4973, 0.8315, 0.0144], ["N", 0.5054, 0.3349, 0.0139], ["N", 0.6668, 0.6664, 0.0147], ["N", 0.8339, 0.9983, 0.0139], ["N", 0.6668, 0.1682, 0.0127], ["N", 0.8343, 0.4974, 0.0122], ["N", 0.0003, 0.8355, 0.0145], ["N", 0.0018, 0.3294, 0.0152], ["Ga", 0.167, 0.6672, 0.0572], ["Ga", 0.3337, 0.9999, 0.057], ["Ga", 0.1657, 0.1662, 0.0572], ["Ga", 0.3338, 0.4997, 0.0571], ["Ga", 0.4999, 0.8331, 0.0572], ["Ga", 0.5017, 0.3341, 0.0567], ["Ga", 0.6666, 0.6667, 0.057], ["Ga", 0.834, 0.9999, 0.0566], ["Ga", 0.6671, 0.1677, 0.0561], ["Ga", 0.8326, 0.4993, 0.0562], ["Ga", 0.9998, 0.834, 0.0567], ["Ga", 0.0003, 0.3323, 0.0574], ["N", 0.0, 0.5, 0.0708], ["N", 0.1667, 0.8333, 0.0708], ["N", 0.0, 0.0, 0.0708], ["N", 0.1667, 0.3333, 0.0708], ["N", 0.3333, 0.6667, 0.0708], ["N", 0.3333, 0.1667, 0.0708], ["N", 0.5, 0.5, 0.0708], ["N", 0.6667, 0.8333, 0.0708], ["N", 0.5, 0.0, 0.0708], ["N", 0.6667, 0.3333, 0.0708], ["N", 0.8333, 0.6667, 0.0708], ["N", 0.8333, 0.1667, 0.0708], ["Ga", 0.0, 0.5, 0.1136], ["Ga", 0.1667, 0.8333, 0.1136], ["Ga", 0.0, 0.0, 0.1136], ["Ga", 0.1667, 0.3333, 0.1136], ["Ga", 0.3333, 0.6667, 0.1136], ["Ga", 0.3333, 0.1667, 0.1136], ["Ga", 0.5, 0.5, 0.1136], ["Ga", 0.6667, 0.8333, 0.1136], ["Ga", 0.5, 0.0, 0.1136], ["Ga", 0.6667, 0.3333, 0.1136], ["Ga", 0.8333, 0.6667, 0.1136], ["Ga", 0.8333, 0.1667, 0.1136], ["N", 0.1667, 0.6667, 0.1276], ["N", 0.3333, 1.0, 0.1276], ["N", 0.1667, 0.1667, 0.1276], ["N", 0.3333, 0.5, 0.1276], ["N", 0.5, 0.8333, 0.1276], ["N", 0.5, 0.3333, 0.1276], ["N", 0.6667, 0.6667, 0.1276], ["N", 0.8333, 1.0, 0.1276], ["N", 0.6667, 0.1667, 0.1276], ["N", 0.8333, 0.5, 0.1276], ["N", 0.0, 0.8333, 0.1276], ["N", 1.0, 0.3333, 0.1276], ["Ga", 0.1667, 0.6667, 0.1703], ["Ga", 0.3333, 1.0, 0.1703], ["Ga", 0.1667, 0.1667, 0.1703], ["Ga", 0.3333, 0.5, 0.1703], ["Ga", 0.5, 0.8333, 0.1703], ["Ga", 0.5, 0.3333, 0.1703], ["Ga", 0.6667, 0.6667, 0.1703], ["Ga", 0.8333, 1.0, 0.1703], ["Ga", 0.6667, 0.1667, 0.1703], ["Ga", 0.8333, 0.5, 0.1703], ["Ga", 0.0, 0.8333, 0.1703], ["Ga", 1.0, 0.3333, 0.1703], ["N", 0.0, 0.5, 0.1843], ["N", 0.1667, 0.8333, 0.1843], ["N", 0.0, 0.0, 0.1843], ["N", 0.1667, 0.3333, 0.1843], ["N", 0.3333, 0.6667, 0.1843], ["N", 0.3333, 0.1667, 0.1843], ["N", 0.5, 0.5, 0.1843], ["N", 0.6667, 0.8333, 0.1843], ["N", 0.5, 0.0, 0.1843], ["N", 0.6667, 0.3333, 0.1843], ["N", 0.8333, 0.6667, 0.1843], ["N", 0.8333, 0.1667, 0.1843], ["Ga", 0.0, 0.5, 0.2271], ["Ga", 0.1667, 0.8333, 0.2271], ["Ga", 0.0, 0.0, 0.2271], ["Ga", 0.1667, 0.3333, 0.2271], ["Ga", 0.3333, 0.6667, 0.2271], ["Ga", 0.3333, 0.1667, 0.2271], ["Ga", 0.5, 0.5, 0.2271], ["Ga", 0.6667, 0.8333, 0.2271], ["Ga", 0.5, 0.0, 0.2271], ["Ga", 0.6667, 0.3333, 0.2271], ["Ga", 0.8333, 0.6667, 0.2271], ["Ga", 0.8333, 0.1667, 0.2271], ["N", 0.1667, 0.6667, 0.2411], ["N", 0.3333, 1.0, 0.2411], ["N", 0.1667, 0.1667, 0.2411], ["N", 0.3333, 0.5, 0.2411], ["N", 0.5, 0.8333, 0.2411], ["N", 0.5, 0.3333, 0.2411], ["N", 0.6667, 0.6667, 0.2411], ["N", 0.8333, 1.0, 0.2411], ["N", 0.6667, 0.1667, 0.2411], ["N", 0.8333, 0.5, 0.2411], ["N", 0.0, 0.8333, 0.2411], ["N", 1.0, 0.3333, 0.2411], ["H", 0.3333, 1.0, 0.2634], ["H", 0.1667, 0.1667, 0.2634], ["H", 0.3333, 0.5, 0.2634], ["H", 0.5, 0.8333, 0.2634], ["H", 0.6667, 0.6667, 0.2634], ["H", 0.6667, 0.1667, 0.2634], ["H", 0.8333, 0.5, 0.2634], ["H", 0.0, 0.8333, 0.2634], ["H", 1.0, 0.3333, 0.2634], ["O", 0.3467, 0.7777, 0.857], ["O", 0.7883, 0.3659, 0.7755], ["N", 0.7977, 0.6642, 0.6559], ["O", 0.4755, 0.7156, 0.7128], ["N", 0.3667, 0.1333, 0.9088], ["B", 0.8851, 0.7245, 0.682], ["O", 0.5412, 0.3661, 0.7322], ["O", 0.8, 0.1273, 0.6503], ["O", 0.3287, 0.1767, 0.9617], ["O", 0.4981, 0.6046, 0.8599], ["O", 0.2206, 0.2257, 0.79], ["B", 0.2418, 0.7665, 0.8761], ["N", 0.9926, 0.2266, 0.6905], ["O", 0.5847, 0.3996, 0.839], ["Hf", 0.9038, 0.329, 0.8054], ["O", 0.5899, 0.1931, 0.7026], ["Hf", 0.3217, 0.9829, 0.6728], ["Hf", 0.0125, 0.7484, 0.8298], ["Hf", 0.995, 0.1898, 0.9346], ["O", 0.8593, 0.0056, 0.9079], ["Hf", 0.5013, 0.3096, 0.6852], ["O", 0.1521, 0.5037, 0.872], ["O", 0.9556, 0.5636, 0.9182], ["O", 0.4973, 0.4839, 0.9606], ["O", 0.1056, 0.3732, 0.824], ["O", 0.2729, 0.2568, 0.8476], ["O", 0.8698, 0.8227, 0.6991], ["O", 0.2119, 0.8141, 0.8081], ["Hf", 0.4198, 0.2835, 0.8127], ["Hf", 0.6293, 0.258, 0.7454], ["O", 0.337, 0.0974, 0.7102], ["O", 0.8948, 0.6592, 0.7499], ["Hf", 0.1786, 0.0047, 0.9366], ["Hf", 0.5121, 0.7632, 0.8362], ["N", 0.4146, 0.1117, 0.84], ["O", 0.0535, 0.4853, 0.962], ["Hf", 0.5388, 0.1445, 0.9297], ["N", 0.3396, 0.6246, 0.808], ["O", 0.6219, 0.6355, 0.7572], ["B", 0.7144, 0.0126, 0.7308], ["O", 0.5431, 0.4424, 0.9064], ["O", 0.092, 0.0435, 0.7277], ["N", 0.775, 0.7129, 0.9022], ["Hf", 0.1476, 0.6816, 0.9377], ["Hf", 0.1269, 0.306, 0.8687], ["O", 0.6572, 0.3311, 0.953], ["O", 0.3042, 0.8134, 0.6991], ["O", 0.3392, 0.3524, 0.702], ["O", 0.7683, 0.9304, 0.7408], ["Hf", 0.3737, 0.34, 0.9331], ["Hf", 0.6188, 0.2487, 0.8614], ["Hf", 0.7246, 0.9516, 0.7851], ["B", 0.179, 0.4814, 0.959], ["Hf", 0.1606, 0.1843, 0.6871], ["O", 0.4676, 0.4769, 0.7928], ["Hf", 0.8979, 0.8949, 0.8713], ["N", 0.6299, 0.1254, 0.8943], ["O", 0.1958, 0.2547, 0.9054], ["O", 0.0815, 0.9528, 0.8972], ["B", 0.1935, 0.8147, 0.7752], ["O", 0.7486, 0.4376, 0.8838], ["N", 0.103, 0.7095, 0.8634], ["B", 0.0487, 0.3301, 0.6675], ["N", 0.9752, 0.1135, 0.8542], ["N", 0.6603, 0.8331, 0.6545], ["O", 0.8531, 0.1771, 0.9605], ["B", 0.6578, 0.5774, 0.6649], ["O", 0.625, 0.7314, 0.8025], ["N", 0.4831, 0.9823, 0.655], ["O", 0.1397, 0.6759, 0.7654], ["N", 0.8217, 0.6774, 0.9596], ["B", 0.5822, 0.9152, 0.9553], ["Hf", 0.1816, 0.6036, 0.8326], ["Hf", 0.7502, 0.5329, 0.9285], ["N", 0.0789, 0.9529, 0.8387], ["O", 0.1613, 0.3309, 0.6529], ["Hf", 0.1196, 0.6369, 0.6761], ["O", 0.9794, 0.538, 0.8196], ["Hf", 0.4847, 0.5332, 0.7251], ["O", 0.1108, 0.8868, 0.7693], ["O", 0.8262, 0.3673, 0.7197], ["N", 0.4573, 0.1746, 0.7791], ["Hf", 0.245, 0.441, 0.7864], ["O", 0.0158, 0.026, 0.6553], ["N", 0.3292, 0.1683, 0.6577], ["O", 0.5396, 0.4822, 0.6497], ["O", 0.2902, 0.6219, 0.9585], ["O", 0.7028, 0.0287, 0.7016], ["N", 0.6484, 0.8436, 0.9587], ["Hf", 0.9271, 0.8517, 0.7449], ["O", 0.3114, 0.6611, 0.654], ["Hf", 0.9566, 0.5164, 0.7477], ["N", 0.9556, 0.2856, 0.8978], ["Hf", 0.4864, 0.8144, 0.6734], ["O", 0.9739, 0.6799, 0.6909], ["Hf", 0.9433, 0.4526, 0.8807], ["O", 0.6708, 0.3242, 0.6562], ["N", 0.5115, 0.984, 0.9578], ["Hf", 0.2761, 0.0625, 0.7505], ["Hf", 0.6442, 0.5653, 0.8693], ["O", 0.8252, 0.7084, 0.8455], ["N", 0.1844, 0.3559, 0.9576], ["O", 0.6259, 0.5509, 0.6944], ["O", 0.1631, 0.8192, 0.6518], ["B", 0.5732, 0.6139, 0.7849], ["Hf", 0.8143, 0.838, 0.9386], ["O", 0.3202, 0.532, 0.7479], ["Hf", 0.3043, 0.713, 0.7365], ["N", 0.3348, 0.9044, 0.7601], ["Hf", 0.0395, 0.0861, 0.8131], ["N", 0.8018, 0.2708, 0.8468], ["O", 0.7108, 0.8978, 0.8587], ["Hf", 0.2522, 0.0862, 0.8686], ["O", 0.9025, 0.921, 0.7869], ["N", 0.1659, 0.8417, 0.9592], ["O", 0.882, 0.1344, 0.7984], ["N", 0.0092, 0.0134, 0.9557], ["N", 0.9951, 0.4283, 0.6593], ["O", 0.2688, 0.7916, 0.9049], ["Hf", 0.4192, 0.9893, 0.8038], ["O", 0.0513, 0.4135, 0.7719], ["Hf", 0.793, 0.105, 0.8752], ["Hf", 0.8325, 0.9831, 0.6745], ["Hf", 0.7795, 0.2521, 0.6813], ["O", 0.1224, 0.5676, 0.7165], ["O", 0.6713, 0.0689, 0.7523], ["N", 0.571, 0.9479, 0.8107]]}, "structure_after_r2scan": {"lattice_angstrom": [[9.567, 5.524, 0.0], [-9.567, 5.524, 0.0], [0.0, 0.0, 45.739]], "sites_fractional": [["Ga", 0.9961, 0.4855, 0.6159], ["Ga", 0.1664, 0.8313, 0.6111], ["Ga", 0.0055, 0.0043, 0.6137], ["Ga", 0.1684, 0.3331, 0.6118], ["Ga", 0.3315, 0.6649, 0.6129], ["Ga", 0.3352, 0.1708, 0.6156], ["Ga", 0.5054, 0.4988, 0.6107], ["Ga", 0.6666, 0.8312, 0.6136], ["Ga", 0.5012, 0.0011, 0.6141], ["Ga", 0.6676, 0.3335, 0.6146], ["Ga", 0.8336, 0.6683, 0.6155], ["Ga", 0.829, 0.1601, 0.6106], ["N", 0.161, 0.6585, 0.6], ["N", 0.3328, 0.0016, 0.5996], ["N", 0.1703, 0.1683, 0.5992], ["N", 0.3367, 0.5005, 0.5997], ["N", 0.4986, 0.8319, 0.5993], ["N", 0.5016, 0.3298, 0.5989], ["N", 0.6694, 0.6676, 0.5985], ["N", 0.8355, 0.9961, 0.5988], ["N", 0.6653, 0.1675, 0.5988], ["N", 0.8368, 0.5005, 0.6013], ["N", 0.9995, 0.8341, 0.6001], ["N", 0.9991, 0.3277, 0.5985], ["Ga", 0.1653, 0.6647, 0.5569], ["Ga", 0.3341, 0.0013, 0.5571], ["Ga", 0.1675, 0.1665, 0.5567], ["Ga", 0.3341, 0.5005, 0.5565], ["Ga", 0.5001, 0.8336, 0.5569], ["Ga", 0.5001, 0.3317, 0.5566], ["Ga", 0.6678, 0.6676, 0.5565], ["Ga", 0.8337, 0.9989, 0.5565], ["Ga", 0.6657, 0.1669, 0.5566], ["Ga", 0.834, 0.5002, 0.5579], ["Ga", 0.9989, 0.8332, 0.5571], ["Ga", 0.9998, 0.3332, 0.5563], ["N", 0.0, 0.5, 0.5427], ["N", 0.1667, 0.8333, 0.5427], ["N", 0.0, 0.0, 0.5427], ["N", 0.1667, 0.3333, 0.5427], ["N", 0.3333, 0.6667, 0.5427], ["N", 0.3333, 0.1667, 0.5427], ["N", 0.5, 0.5, 0.5427], ["N", 0.6667, 0.8333, 0.5427], ["N", 0.5, 0.0, 0.5427], ["N", 0.6667, 0.3333, 0.5427], ["N", 0.8333, 0.6667, 0.5427], ["N", 0.8333, 0.1667, 0.5427], ["Ga", 0.0, 0.5, 0.4999], ["Ga", 0.1667, 0.8333, 0.4999], ["Ga", 0.0, 0.0, 0.4999], ["Ga", 0.1667, 0.3333, 0.4999], ["Ga", 0.3333, 0.6667, 0.4999], ["Ga", 0.3333, 0.1667, 0.4999], ["Ga", 0.5, 0.5, 0.4999], ["Ga", 0.6667, 0.8333, 0.4999], ["Ga", 0.5, 0.0, 0.4999], ["Ga", 0.6667, 0.3333, 0.4999], ["Ga", 0.8333, 0.6667, 0.4999], ["Ga", 0.8333, 0.1667, 0.4999], ["N", 0.1667, 0.6667, 0.4859], ["N", 0.3333, 1.0, 0.4859], ["N", 0.1667, 0.1667, 0.4859], ["N", 0.3333, 0.5, 0.4859], ["N", 0.5, 0.8333, 0.4859], ["N", 0.5, 0.3333, 0.4859], ["N", 0.6667, 0.6667, 0.4859], ["N", 0.8333, 1.0, 0.4859], ["N", 0.6667, 0.1667, 0.4859], ["N", 0.8333, 0.5, 0.4859], ["N", 0.0, 0.8333, 0.4859], ["N", 1.0, 0.3333, 0.4859], ["Ga", 0.1667, 0.6667, 0.4431], ["Ga", 0.3333, 1.0, 0.4431], ["Ga", 0.1667, 0.1667, 0.4431], ["Ga", 0.3333, 0.5, 0.4431], ["Ga", 0.5, 0.8333, 0.4431], ["Ga", 0.5, 0.3333, 0.4431], ["Ga", 0.6667, 0.6667, 0.4431], ["Ga", 0.8333, 1.0, 0.4431], ["Ga", 0.6667, 0.1667, 0.4431], ["Ga", 0.8333, 0.5, 0.4431], ["Ga", 0.0, 0.8333, 0.4431], ["Ga", 1.0, 0.3333, 0.4431], ["N", 0.0, 0.5, 0.4291], ["N", 0.1667, 0.8333, 0.4291], ["N", 0.0, 0.0, 0.4291], ["N", 0.1667, 0.3333, 0.4291], ["N", 0.3333, 0.6667, 0.4291], ["N", 0.3333, 0.1667, 0.4291], ["N", 0.5, 0.5, 0.4291], ["N", 0.6667, 0.8333, 0.4291], ["N", 0.5, 0.0, 0.4291], ["N", 0.6667, 0.3333, 0.4291], ["N", 0.8333, 0.6667, 0.4291], ["N", 0.8333, 0.1667, 0.4291], ["Ga", 0.0, 0.5, 0.3863], ["Ga", 0.1667, 0.8333, 0.3863], ["Ga", 0.0, 0.0, 0.3863], ["Ga", 0.1667, 0.3333, 0.3863], ["Ga", 0.3333, 0.6667, 0.3863], ["Ga", 0.3333, 0.1667, 0.3863], ["Ga", 0.5, 0.5, 0.3863], ["Ga", 0.6667, 0.8333, 0.3863], ["Ga", 0.5, 0.0, 0.3863], ["Ga", 0.6667, 0.3333, 0.3863], ["Ga", 0.8333, 0.6667, 0.3863], ["Ga", 0.8333, 0.1667, 0.3863], ["N", 0.1667, 0.6667, 0.3723], ["N", 0.3333, 1.0, 0.3723], ["N", 0.1667, 0.1667, 0.3723], ["N", 0.3333, 0.5, 0.3723], ["N", 0.5, 0.8333, 0.3723], ["N", 0.5, 0.3333, 0.3723], ["N", 0.6667, 0.6667, 0.3723], ["N", 0.8333, 1.0, 0.3723], ["N", 0.6667, 0.1667, 0.3723], ["N", 0.8333, 0.5, 0.3723], ["N", 0.0, 0.8333, 0.3723], ["N", 1.0, 0.3333, 0.3723], ["H", 0.3333, 1.0, 0.35], ["H", 0.1667, 0.1667, 0.35], ["H", 0.3333, 0.5, 0.35], ["H", 0.5, 0.8333, 0.35], ["H", 0.6667, 0.6667, 0.35], ["H", 0.6667, 0.1667, 0.35], ["H", 0.8333, 0.5, 0.35], ["H", 0.0, 0.8333, 0.35], ["H", 1.0, 0.3333, 0.35], ["Ga", 0.0015, 0.4969, 0.0017], ["Ga", 0.1632, 0.836, 0.0002], ["Ga", 0.0012, 0.0037, 0.9979], ["Ga", 0.169, 0.3327, 0.0003], ["Ga", 0.3322, 0.6666, 0.0013], ["Ga", 0.3343, 0.1715, 0.0021], ["Ga", 0.5012, 0.5026, 1.0], ["Ga", 0.6634, 0.8327, 0.0009], ["Ga", 0.4976, 0.0014, 0.0001], ["Ga", 0.6661, 0.336, 0.9964], ["Ga", 0.8333, 0.6722, 0.9993], ["Ga", 0.834, 0.1678, 0.0002], ["N", 0.166, 0.669, 0.0143], ["N", 0.3331, 0.0022, 0.014], ["N", 0.1658, 0.1676, 0.0145], ["N", 0.3339, 0.5019, 0.0146], ["N", 0.4962, 0.8338, 0.0144], ["N", 0.5043, 0.336, 0.0139], ["N", 0.6648, 0.6682, 0.0147], ["N", 0.8329, 0.0001, 0.0138], ["N", 0.6662, 0.1706, 0.0127], ["N", 0.8337, 0.5001, 0.0119], ["N", 0.9992, 0.8376, 0.0144], ["N", 0.0015, 0.3322, 0.0151], ["Ga", 0.1667, 0.6674, 0.057], ["Ga", 0.3333, 1.0, 0.0568], ["Ga", 0.1656, 0.1664, 0.0569], ["Ga", 0.3336, 0.5, 0.0569], ["Ga", 0.4996, 0.8333, 0.0571], ["Ga", 0.5016, 0.3341, 0.0565], ["Ga", 0.6664, 0.6669, 0.0568], ["Ga", 0.8341, 0.0001, 0.0564], ["Ga", 0.6669, 0.1681, 0.056], ["Ga", 0.8326, 0.4997, 0.0559], ["Ga", 0.9996, 0.8343, 0.0565], ["Ga", 0.0004, 0.3328, 0.0572], ["N", 0.0, 0.5, 0.0708], ["N", 0.1667, 0.8333, 0.0708], ["N", 0.0, 0.0, 0.0708], ["N", 0.1667, 0.3333, 0.0708], ["N", 0.3333, 0.6667, 0.0708], ["N", 0.3333, 0.1667, 0.0708], ["N", 0.5, 0.5, 0.0708], ["N", 0.6667, 0.8333, 0.0708], ["N", 0.5, 0.0, 0.0708], ["N", 0.6667, 0.3333, 0.0708], ["N", 0.8333, 0.6667, 0.0708], ["N", 0.8333, 0.1667, 0.0708], ["Ga", 0.0, 0.5, 0.1136], ["Ga", 0.1667, 0.8333, 0.1136], ["Ga", 0.0, 0.0, 0.1136], ["Ga", 0.1667, 0.3333, 0.1136], ["Ga", 0.3333, 0.6667, 0.1136], ["Ga", 0.3333, 0.1667, 0.1136], ["Ga", 0.5, 0.5, 0.1136], ["Ga", 0.6667, 0.8333, 0.1136], ["Ga", 0.5, 0.0, 0.1136], ["Ga", 0.6667, 0.3333, 0.1136], ["Ga", 0.8333, 0.6667, 0.1136], ["Ga", 0.8333, 0.1667, 0.1136], ["N", 0.1667, 0.6667, 0.1276], ["N", 0.3333, 1.0, 0.1276], ["N", 0.1667, 0.1667, 0.1276], ["N", 0.3333, 0.5, 0.1276], ["N", 0.5, 0.8333, 0.1276], ["N", 0.5, 0.3333, 0.1276], ["N", 0.6667, 0.6667, 0.1276], ["N", 0.8333, 1.0, 0.1276], ["N", 0.6667, 0.1667, 0.1276], ["N", 0.8333, 0.5, 0.1276], ["N", 0.0, 0.8333, 0.1276], ["N", 1.0, 0.3333, 0.1276], ["Ga", 0.1667, 0.6667, 0.1703], ["Ga", 0.3333, 1.0, 0.1703], ["Ga", 0.1667, 0.1667, 0.1703], ["Ga", 0.3333, 0.5, 0.1703], ["Ga", 0.5, 0.8333, 0.1703], ["Ga", 0.5, 0.3333, 0.1703], ["Ga", 0.6667, 0.6667, 0.1703], ["Ga", 0.8333, 1.0, 0.1703], ["Ga", 0.6667, 0.1667, 0.1703], ["Ga", 0.8333, 0.5, 0.1703], ["Ga", 0.0, 0.8333, 0.1703], ["Ga", 1.0, 0.3333, 0.1703], ["N", 0.0, 0.5, 0.1843], ["N", 0.1667, 0.8333, 0.1843], ["N", 0.0, 0.0, 0.1843], ["N", 0.1667, 0.3333, 0.1843], ["N", 0.3333, 0.6667, 0.1843], ["N", 0.3333, 0.1667, 0.1843], ["N", 0.5, 0.5, 0.1843], ["N", 0.6667, 0.8333, 0.1843], ["N", 0.5, 0.0, 0.1843], ["N", 0.6667, 0.3333, 0.1843], ["N", 0.8333, 0.6667, 0.1843], ["N", 0.8333, 0.1667, 0.1843], ["Ga", 0.0, 0.5, 0.2271], ["Ga", 0.1667, 0.8333, 0.2271], ["Ga", 0.0, 0.0, 0.2271], ["Ga", 0.1667, 0.3333, 0.2271], ["Ga", 0.3333, 0.6667, 0.2271], ["Ga", 0.3333, 0.1667, 0.2271], ["Ga", 0.5, 0.5, 0.2271], ["Ga", 0.6667, 0.8333, 0.2271], ["Ga", 0.5, 0.0, 0.2271], ["Ga", 0.6667, 0.3333, 0.2271], ["Ga", 0.8333, 0.6667, 0.2271], ["Ga", 0.8333, 0.1667, 0.2271], ["N", 0.1667, 0.6667, 0.2411], ["N", 0.3333, 1.0, 0.2411], ["N", 0.1667, 0.1667, 0.2411], ["N", 0.3333, 0.5, 0.2411], ["N", 0.5, 0.8333, 0.2411], ["N", 0.5, 0.3333, 0.2411], ["N", 0.6667, 0.6667, 0.2411], ["N", 0.8333, 1.0, 0.2411], ["N", 0.6667, 0.1667, 0.2411], ["N", 0.8333, 0.5, 0.2411], ["N", 0.0, 0.8333, 0.2411], ["N", 1.0, 0.3333, 0.2411], ["H", 0.3333, 1.0, 0.2634], ["H", 0.1667, 0.1667, 0.2634], ["H", 0.3333, 0.5, 0.2634], ["H", 0.5, 0.8333, 0.2634], ["H", 0.6667, 0.6667, 0.2634], ["H", 0.6667, 0.1667, 0.2634], ["H", 0.8333, 0.5, 0.2634], ["H", 0.0, 0.8333, 0.2634], ["H", 1.0, 0.3333, 0.2634], ["O", 0.3591, 0.7992, 0.8574], ["O", 0.7958, 0.3878, 0.7755], ["N", 0.8021, 0.6743, 0.6561], ["O", 0.4806, 0.7322, 0.7136], ["N", 0.367, 0.1467, 0.9084], ["B", 0.8894, 0.7336, 0.6822], ["O", 0.5463, 0.3813, 0.732], ["O", 0.8055, 0.137, 0.6502], ["O", 0.3279, 0.1771, 0.9614], ["O", 0.5019, 0.6212, 0.8594], ["O", 0.2271, 0.244, 0.7884], ["B", 0.2553, 0.7953, 0.8762], ["N", 0.9965, 0.2398, 0.6905], ["O", 0.587, 0.4146, 0.8386], ["Hf", 0.908, 0.3505, 0.806], ["O", 0.5987, 0.2101, 0.7029], ["Hf", 0.3248, 0.9927, 0.6732], ["Hf", 0.0189, 0.7726, 0.8295], ["Hf", 0.9936, 0.1985, 0.9339], ["O", 0.8571, 0.0164, 0.9081], ["Hf", 0.5064, 0.3217, 0.6852], ["O", 0.1485, 0.5227, 0.872], ["O", 0.9562, 0.5753, 0.9174], ["O", 0.4939, 0.4844, 0.9608], ["O", 0.1101, 0.3884, 0.824], ["O", 0.2679, 0.2688, 0.846], ["O", 0.8777, 0.8346, 0.699], ["O", 0.2134, 0.8304, 0.8072], ["Hf", 0.4224, 0.3004, 0.8122], ["Hf", 0.6368, 0.2754, 0.7455], ["O", 0.3477, 0.1116, 0.7104], ["O", 0.8991, 0.6785, 0.7497], ["Hf", 0.1769, 0.0074, 0.9363], ["Hf", 0.5184, 0.7814, 0.836], ["N", 0.4141, 0.1285, 0.8393], ["O", 0.0518, 0.4896, 0.9615], ["Hf", 0.5358, 0.1516, 0.9298], ["N", 0.3425, 0.6452, 0.8079], ["O", 0.6269, 0.6501, 0.7572], ["B", 0.7201, 0.0282, 0.7303], ["O", 0.5421, 0.4554, 0.9059], ["O", 0.098, 0.0614, 0.7261], ["N", 0.7766, 0.7241, 0.9022], ["Hf", 0.1495, 0.6866, 0.9364], ["Hf", 0.1276, 0.3242, 0.8685], ["O", 0.6564, 0.338, 0.9531], ["O", 0.3091, 0.8265, 0.6994], ["O", 0.3429, 0.3636, 0.7021], ["O", 0.7757, 0.9476, 0.7402], ["Hf", 0.3733, 0.3442, 0.9324], ["Hf", 0.6156, 0.261, 0.8616], ["Hf", 0.7322, 0.9742, 0.7848], ["B", 0.1776, 0.4854, 0.959], ["Hf", 0.1644, 0.1979, 0.6872], ["O", 0.4716, 0.4967, 0.7932], ["Hf", 0.8985, 0.9097, 0.8711], ["N", 0.6299, 0.1398, 0.8945], ["O", 0.1992, 0.2709, 0.9044], ["O", 0.0815, 0.968, 0.897], ["B", 0.1981, 0.8348, 0.7743], ["O", 0.7462, 0.4501, 0.8837], ["N", 0.1245, 0.7544, 0.8624], ["B", 0.0534, 0.342, 0.6673], ["N", 0.9758, 0.1313, 0.8545], ["N", 0.6635, 0.8425, 0.6548], ["O", 0.8541, 0.1823, 0.9606], ["B", 0.6614, 0.5907, 0.6651], ["O", 0.6298, 0.7519, 0.8018], ["N", 0.4855, 0.9923, 0.6551], ["O", 0.141, 0.6963, 0.7644], ["N", 0.8175, 0.686, 0.9594], ["B", 0.58, 0.9197, 0.955], ["Hf", 0.1892, 0.6305, 0.8334], ["Hf", 0.7488, 0.5423, 0.9279], ["N", 0.0769, 0.9728, 0.8382], ["O", 0.1651, 0.3407, 0.6525], ["Hf", 0.1248, 0.647, 0.6765], ["O", 0.9779, 0.5496, 0.8255], ["Hf", 0.4876, 0.5456, 0.7255], ["O", 0.1161, 0.9083, 0.7687], ["O", 0.8337, 0.382, 0.7192], ["N", 0.4643, 0.1927, 0.7789], ["Hf", 0.2492, 0.4599, 0.7869], ["O", 0.0165, 0.036, 0.6548], ["N", 0.3331, 0.1781, 0.6577], ["O", 0.5453, 0.4901, 0.6499], ["O", 0.2889, 0.6264, 0.9587], ["O", 0.7058, 0.0411, 0.701], ["N", 0.6463, 0.8482, 0.9588], ["Hf", 0.9329, 0.8705, 0.7451], ["O", 0.3172, 0.6711, 0.6541], ["Hf", 0.9614, 0.5354, 0.7467], ["N", 0.9566, 0.2991, 0.8977], ["Hf", 0.4904, 0.8251, 0.6738], ["O", 0.9766, 0.6864, 0.6911], ["Hf", 0.9384, 0.461, 0.8796], ["O", 0.6752, 0.3321, 0.6556], ["N", 0.5106, 0.9899, 0.9577], ["Hf", 0.2837, 0.0836, 0.7503], ["Hf", 0.6458, 0.5789, 0.8687], ["O", 0.8285, 0.7238, 0.8459], ["N", 0.1837, 0.3602, 0.9577], ["O", 0.6272, 0.5698, 0.6944], ["O", 0.1673, 0.8281, 0.6519], ["B", 0.578, 0.6325, 0.7849], ["Hf", 0.8139, 0.8474, 0.9382], ["O", 0.3232, 0.5463, 0.748], ["Hf", 0.3095, 0.7289, 0.7371], ["N", 0.3399, 0.9237, 0.7598], ["Hf", 0.046, 0.1121, 0.8131], ["N", 0.7983, 0.2816, 0.8471], ["O", 0.7132, 0.9125, 0.8586], ["Hf", 0.2512, 0.1014, 0.8679], ["O", 0.9096, 0.9451, 0.7867], ["N", 0.16, 0.8408, 0.9588], ["O", 0.8861, 0.1571, 0.7986], ["N", 0.0119, 0.0211, 0.9555], ["N", 0.0011, 0.4405, 0.659], ["O", 0.2764, 0.8082, 0.9055], ["Hf", 0.4238, 0.0061, 0.8034], ["O", 0.0572, 0.4402, 0.7731], ["Hf", 0.7919, 0.1175, 0.8752], ["Hf", 0.8358, 0.991, 0.675], ["Hf", 0.7855, 0.2634, 0.6814], ["O", 0.1299, 0.5809, 0.7166], ["O", 0.6801, 0.0878, 0.7517], ["N", 0.5783, 0.9691, 0.8104]]}, "definitions": "The barrier for holes is the channel's valence edge less the insulator's, and that for electrons is the insulator's conduction edge less the channel's. By our own rule, the glass's valence edge passes over one filled level for every 20 anions, which in oxides usually puts it 0.2 to 0.7 eV under the highest, and with nitrogen can put it further. Its conduction edge passes over up to as many empty levels that are spread over fewer than ten atoms.", "run_times": ["r²SCAN and HSE06 on the channel's crystal (4 atoms): 11 s on 16 vCPUs (Intel Xeon).", "melt, quench and vibrations of the glass with PET-MAD, 6 runs (106 atoms): 1,782 to 2,114 s each on 4 vCPUs (AMD EPYC).", "r²SCAN relaxation of the glass in the DFT code, 6 runs (106 atoms): 197 to 1,132 s each on 16 vCPUs (AMD EPYC, Intel Xeon).", "levels of the glass in the DFT code, once with HSE06 and twice with dielectric-dependent PBE0, 6 runs (106 atoms): 502 to 942 s each on 16 vCPUs (AMD EPYC, Intel Xeon).", "melt and quench of the insulator on the channel with PET-MAD, 10 runs (295 atoms): 1,401 to 2,539 s each on 16 vCPUs (AMD EPYC).", "r²SCAN relaxation of the stack in the DFT code, 10 runs (385 atoms): 489 to 1,904 s each on 16 vCPUs (AMD EPYC, Intel Xeon)."]}